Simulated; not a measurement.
{"step": "SiH3Cl* → SiH2Cl* + H*", "covered_by": "PF3*, 3 in the cell, or 2.6 a nm²", "face": "NiSi(111)", "about": "Part of a network of reactions for the thermal atomic layer deposition of NiSi on itself. The slab was cut from the crystal at rev-vdW-DF2's lattice (a = 5.156, b = 3.364, c = 5.600 Å), and is 8.2 Å thick, with its lowest 57% of atoms held and Ni and Si outermost. In rev-vdW-DF2 it had the lowest surface energy, by only 1 to 3%, of 39 endings of 9 low-index faces that aren't polar, each in its smallest cell, at chemical potentials midway between those of the film's equilibria with its two neighbouring solids. In rev-vdW-DF2's tests of this slab with Cl, CO and an adatom, a finer k-mesh than the energies' moved an energy of adsorption by up to 0.01 eV (0.8%), a wider cell (where the site was the same) by 0.009 eV (0.7%), and more held layers by 0.03 eV (2.3%), where the percentages are of those energies' mean size.", "method": "Plane-wave PAW DFT in our DFT code. rev-vdW-DF2 made the structures and vibrations, from starts that learned potentials proposed, and r²SCAN+rVV10, optB88-vdW and RPBE are single points on those structures. optB88-vdW is close kin to rev-vdW-DF2, so their agreement shows little. RPBE has no dispersion, so it binds large fragments too weakly, to the slab and to each other. A star marks what is adsorbed. Energies are electronic, with no zero-point energy unless they say so. PET-MAD ran with D3 dispersion. The slab is Ni42Si48, with its lowest 51 atoms held, in a cell of 1.16 nm² by 25 Å, with a dipole correction. Its k-mesh is 2×2 shifted for structures and 3×3 shifted for energies, which are extrapolated from a Gaussian smearing of 0.2 eV. Each energy had a search for lower electronic states. rev-vdW-DF2's also tested for a magnet, and the other methods have spin only where it found one. In a bond or a structure the slab's atoms are marked (s) and the layer's (l), and z is from the slab's highest atom under the layer alone. Atoms count as bonded within 1.22 times the sum of their covalent radii plus 0.1 Å, and hollows of different stacking aren't told apart. Wavenumbers are with the slab held still, so by the reduced mass the stretch of a bond to one of its atoms is too low, by up to about half where that atom is much the lighter. The layer is held still too, so the stretch of a heavy atom's bond to one of its light atoms can be several times too low. The layer's copies are spectators, and whatever the equation names is added to them. Every structure has that same count, which stay whole on the slab but are arranged anew, and its energy is taken against the layer alone, as its own search arranged it, which needn't be the lowest way. What is added can squeeze the spectators into the rest of a small cell, which can cost more than on a wide face at this coverage. Only a metal atom that is added, bare or in a complex, may bond to spectators, and not if one of its ligands is their like. Any other bond to one counts as another species, and so as another step. Whether such a layer would form, or last at a process's temperature, isn't tested here. Each reactant and product is at its lowest found, in a cell of its own with the whole layer. But SiH3Cl* was sought by landing the free molecule, so a lower form may lie behind a barrier. A path may pass through such a form, and the values still count from the given one.", "the_layer_alone_in_rev-vdW-DF2": {"copies_by_their_bonds": {"P to 1 Ni": 3}}, "search": "The learned potential PET-MAD began 18 scans and 40 guesses with the bonds half made, tried tops in 64 further arrangements of the spectators, and refined the lowest. DFT tried 3 of its lowest paths, and a lower one may exist. Moves between sites, of the spectators too, are taken to be faster than the step.", "known_errors": ["Against 15 barriers of small molecules on Ru, Rh, Ir and NiAl, derived from measurements (three are those of functionals that match molecular beams, one of them RPBE), the mean absolute error was 0.41 eV (46% of the mean size) in rev-vdW-DF2, 0.50 (55%) in r²SCAN+rVV10, 0.35 (39%) in optB88-vdW and 0.16 (18%) in RPBE. On average rev-vdW-DF2 put the 7 from the gas 0.56 eV (77%) too low, the 5 splittings on the surface 0.29 eV (31%) too low and the 3 recombinations 0.28 eV (22%) too high. In rev-vdW-DF2, 29 differences between them of over 0.2 eV (0.87 on average) were 58% off, and 86% had the right sign. So rev-vdW-DF2 missed our pass mark (0.2 eV and 25%, with differences under 50% off and 85% right in sign). RPBE met it. Trends between faces are barely tested. No measured case had a halogen, a precursor or a large ligand, or was on Mo or a silicide.", "That check is of clean faces. Among spectators only two values were checked, water's binding among O on Ru and CO's barrier to burning among O on Rh (with 0.44 of a layer, against the measured 0.5), and the mean absolute error was 0.18 eV (20% of the mean size) in rev-vdW-DF2, 0.33 (37%) in r²SCAN+rVV10, 0.18 (21%) in optB88-vdW and 0.27 (30%) in RPBE. These are too few for a pass.", "A lower arrangement may exist. A fragment that is no step's reactant has seldom had such a start.", "Of 161 random states and tops on covered faces, a search twice as long from another seed found one lower by over 0.1 eV for 29 (18%), by 1.12 eV at most, and only a higher one for 25. It found one for 1 of the 2 that had none.", "In 14 random cases with no spin in the narrower cells, VASP's r²SCAN+rVV10 gave the saddles' heights over their two ends within 0.008 eV of this program's on average (1.0% of their mean size), and 0.04 eV at worst."], "outcome": "The top is a saddle that was converged on DFT's forces, with a negative curvature along its mode. DFT relaxations from its two sides gave the structures before and after it. Those could stop at 0.05 eV/Å, so either may be a shelf and no true minimum.", "top_above_the_reactants_eV": {"covered": {"rev-vdW-DF2": 0.49, "r²SCAN+rVV10": 0.48, "optB88-vdW": 0.56, "RPBE": 0.64, "range": "0.16 eV, 29% of their mean size (0.08 eV without RPBE)"}, "clean": {"rev-vdW-DF2": 0.17, "r²SCAN+rVV10": 0.14, "optB88-vdW": 0.22, "RPBE": 0.27}}, "top_above_the_free_molecule_eV": {"covered": {"rev-vdW-DF2": 0.14, "r²SCAN+rVV10": 0.06, "optB88-vdW": 0.09, "RPBE": 1.09, "range": "1.03 eV, 299% of their mean size (0.08 eV without RPBE)", "signs": "agree"}, "clean": {"rev-vdW-DF2": -0.18, "r²SCAN+rVV10": -0.23, "optB88-vdW": -0.19, "RPBE": 0.45}}, "top_above_the_products_eV": {"covered": {"rev-vdW-DF2": 1.89, "r²SCAN+rVV10": 2.11, "optB88-vdW": 1.91, "RPBE": 1.88, "range": "0.23 eV, 12% of their mean size (0.22 eV without RPBE)"}, "clean": {"rev-vdW-DF2": 1.43, "r²SCAN+rVV10": 1.61, "optB88-vdW": 1.47, "RPBE": 1.48}}, "reaction_energy_eV": {"covered": {"rev-vdW-DF2": -1.4, "r²SCAN+rVV10": -1.63, "optB88-vdW": -1.35, "RPBE": -1.24, "range": "0.39 eV, 28% of their mean size (0.28 eV without RPBE)", "signs": "agree"}, "clean": {"rev-vdW-DF2": -1.26, "r²SCAN+rVV10": -1.47, "optB88-vdW": -1.24, "RPBE": -1.21}}, "rise_of_the_top_from_the_clean_face_eV": {"rev-vdW-DF2": 0.32, "r²SCAN+rVV10": 0.29, "optB88-vdW": 0.28, "RPBE": 0.65, "range": "0.37 eV, 96% of their mean size (0.04 eV without RPBE)", "signs": "agree"}, "rates": {"about": "By transition-state theory, at kT/h over the highest in free energy of the top and the two sides, with no tunnelling, diffusion or count of equivalent paths. Where two fragments meet, a constant is per site, and is to be multiplied by both coverages. The adsorbate's atoms vibrate harmonically on a rigid slab, with imaginary modes and those under 50 cm⁻¹ raised to that, which understates the entropy of what is loosely bound. They leave out the layer's own vibrations and the entropy of its arrangements.", "°C": [200, 300, 400], "forward": {"rev-vdW-DF2_zero_point_change_to_the_top_eV": -0.07, "rev-vdW-DF2_prefactor_over_the_top_at_300_°C_per_s": "8.2e+11", "log10_rate_constant_per_s": {"rev-vdW-DF2": [7.4, 8.2, 8.8], "r²SCAN+rVV10": [7.5, 8.3, 8.9], "optB88-vdW": [6.7, 7.6, 8.3], "RPBE": [5.8, 6.9, 7.7], "range": [1.7, 1.4, 1.2], "range_without_RPBE": [0.8, 0.7, 0.6]}}, "backward": {"rev-vdW-DF2_zero_point_change_to_the_top_eV": -0.07, "rev-vdW-DF2_prefactor_over_the_top_at_300_°C_per_s": "1.3e+13", "log10_rate_constant_per_s": {"rev-vdW-DF2": [-6.4, -2.9, -0.5], "r²SCAN+rVV10": [-8.7, -4.8, -2.1], "optB88-vdW": [-6.6, -3.1, -0.7], "RPBE": [-6.2, -2.8, -0.4], "range": [2.5, 2.0, 1.7], "range_without_RPBE": [2.3, 1.9, 1.6]}}, "from_the_gas": {"about": "Of an ideal gas that is trapped at every collision, and then either leaves or takes this step, on 15 sites a nm². It assumes a free way to where the path begins, which may be a ready hole in the layer, so the real chance may be orders of magnitude lower.", "collisions_per_site_and_s_at_10_Pa": [9900.0, 9000.0, 8300.0], "log10_chance_per_collision_if_the_way_in_is_free": {"rev-vdW-DF2": [-5.1, -4.7, -4.5], "r²SCAN+rVV10": [-4.3, -4.0, -3.9], "optB88-vdW": [-4.6, -4.3, -4.1], "RPBE": [-15.3, -13.1, -11.6], "range": [11.0, 9.1, 7.7], "range_without_RPBE": [0.8, 0.7, 0.6]}}}, "in_rev-vdW-DF2": {"apart": {"SiH3Cl*": "no bond to the slab", "H*": "H to 1 Si", "SiH2Cl*": "Si to 1 Si"}, "along_the_path": {"before": {"eV_against_the_top_on_the_structures_mesh": -0.45, "parting_Si1–H4_Å": 1.49, "bonded": "it lies clear of the slab"}, "top": {"eV_against_the_top_on_the_structures_mesh": 0.0, "parting_Si1–H4_Å": 1.61, "bonded": "Si to 1 Si; H to 1 Si"}, "after": {"eV_against_the_top_on_the_structures_mesh": -0.59, "parting_Si1–H4_Å": 2.4, "bonded": "Si to 1 Si; H to 1 Si"}}, "at_the_top": {"bonds_to_the_slab_Å": {"Si1–Si(s)": [2.8], "H4–Si(s)": [1.85]}, "own_bonds_Å": {"Si1–H2": 1.5, "Si1–H3": 1.49, "Si1–H4": 1.61, "Si1–Cl5": 2.13}, "bader_charge_e": -0.21, "bader_charges_e": {"Si1": 2.36, "H2": -0.62, "H3": -0.62, "H4": -0.59, "Cl5": -0.73}, "work_function_eV": {"the_layer_alone": 5.04, "with_it": 5.09}, "wavenumbers_cm-1": "219i 58 96 99 136 241 423 576 680 748 882 931 1378 2110 2133", "to_the_nearest_spectators_Å": ["Si1–F(l) 3.39", "Cl5–P(l) 3.56", "Cl5–P(l) 3.77"], "structure_Å": "Si1 0.00 0.00 2.40; H2 -1.02 0.00 3.49; H3 1.00 -1.07 2.69; H4 -1.04 -0.49 1.27; Cl5 0.82 1.93 2.79; Si(s) 1.19 0.20 -0.13; Si(s) -1.68 -0.75 -0.45; F(l) -2.13 -2.60 2.82; P(l) 4.12 0.87 2.00; P(l) -2.15 4.13 2.06"}}, "notes": ["On the clean face, the saddle's mode hardly changes the reacting Si–H distance, so it's mainly another motion, such as a turn, a slide or an approach to the slab.", "In RPBE the reactant lies above the free molecule at this structure, so barriers and rates from that state mean little there."], "doubts": ["Some of these results are doubtful; see the notes after them."], "notes_on_the_results": {"doubts": ["In rev-vdW-DF2 1 of 5 starts of SiH3Cl* didn't stay as they were. The lowest of those became SiH2Cl* + H*, 0.22 eV below the given state, which may be short-lived."]}, "run_times": ["a search for a fragment's layers with the learned potential PET-MAD (126 atoms): 3,081 s on 16 vCPUs (AMD EPYC).", "anneals by molecular dynamics, and relaxations with a learned potential, and not DFT (102 atoms): 28 s on one shared H100.", "relaxations with a learned potential, and not DFT (102 atoms): 2 s on one shared H100.", "rev-vdW-DF2 relaxation of a slab in our DFT code, 5 runs (102 atoms): 90 to 146 s each on 16 vCPUs (AMD EPYC, Intel Xeon).", "rev-vdW-DF2 single point on a slab in our DFT code, with a search for lower electronic states, 3 runs (102 to 107 atoms): 101 to 825 s each on 16 vCPUs (AMD EPYC, Intel Xeon).", "a search for a fragment's poses with the learned potential PET-MAD (95 atoms): 294 s on 16 vCPUs (AMD EPYC).", "a search for a step's saddles with the learned potential PET-MAD, 2 runs (95 to 107 atoms): 2,685 to 2,940 s each on 16 vCPUs (AMD EPYC).", "a search for a fragment's poses among spectators with the learned potential PET-MAD (107 atoms): 1,242 s on 16 vCPUs (AMD EPYC).", "rev-vdW-DF2 search for a saddle and its ends in our DFT code, with the learned potential PET-MAD choosing the steps (107 atoms): 1,495 s on 16 vCPUs (AMD EPYC).", "r²SCAN+rVV10 single point on a slab in our DFT code, with a search for lower electronic states, 2 runs (102 to 107 atoms): 225 to 363 s each on 16 vCPUs (AMD EPYC, Intel Xeon).", "optB88-vdW single point on a slab in our DFT code, with a search for lower electronic states, 2 runs (102 to 107 atoms): 46 to 63 s each on 16 vCPUs (AMD EPYC).", "RPBE single point on a slab in our DFT code, with a search for lower electronic states, 2 runs (102 to 107 atoms): 49 to 51 s each on 16 vCPUs (AMD EPYC).", "rev-vdW-DF2 force constants of an adsorbate by finite differences in our DFT code (107 atoms): 567 s on 16 vCPUs (AMD EPYC)."]}